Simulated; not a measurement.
{"formula": "Y2CoGa8", "space_group": "P4/mmm", "property": "electron–phonon coupling and superconductivity", "method": {"name": "Harmonic phonons and their coupling to the electrons by linear response in r²SCAN, without spin–orbit coupling, and then the isotropic Eliashberg equations, with an assumed μ* of 0.13, the conventional value (arXiv:cond-mat/9604124), which we take at the phonons' root mean square energy", "program": "dft", "known_error": "In our tests on 39 superconductors it gave 0.3 to 5.5 times the measured transition temperature, and typically 1.3 times, on 20 its λ was typically 1.5 times the value inferred from experiment, and a few metals that hardly superconduct, or don't, got transitions of up to 12 K."}, "notes": ["The mesh of phonons stands for a supercell 11 Å wide. The electrons' smearing of 0.4 eV, with which the phonons were calculated, can hide a weak charge-density wave. For the sums over the Fermi surface, the phonons and their coupling were interpolated onto a much denser mesh.", "Our own script gets the gap at 0 K, which is Δ and not 2Δ, from the isotropic transition by Mitrović's fit, the coherence length from that gap, and the penetration depth from λ and the plasma energy, as means over directions for a crystal without defects.", "The remaining notes are on the crystal's structure and ground state.", "r²SCAN puts the magnetic metals Cr, Fe and Co too low in energy beside many of their compounds, so one that has been made can seem unstable, most of all where that element is among its competing phases."], "caution": "Some of these results are doubtful; see the notes after them.", "structure": {"cell": {"a": 4.206, "c": 11.024}, "sites": [["Y", "2g", 0, 0, 0.3055], ["Co", "1a", 0, 0, 0], ["Ga", "2e", 0, 0.5, 0.5], ["Ga", "2h", 0.5, 0.5, 0.3017], ["Ga", "4i", 0, 0.5, 0.1151]], "relaxed_in": "r²SCAN", "starting_structure": "a calculated one from the Materials Project"}, "values": {"electron_phonon_coupling_lambda": 0.45, "lambda_by_the_element_that_moves": {"Y": 0.07, "Co": 0.02, "Ga": 0.36}, "three_lowest_branches_share_of_lambda_percent": 19, "most_strongly_coupled_share_of_the_zone_that_gives_half_of_lambda_percent": 46, "superconducting_temperature_K": 0.55, "superconducting_temperature_at_other_mu_star_K": {"0.10": 1.1, "0.16": 0.24}, "superconducting_temperature_anisotropic_K": 0.71, "superconducting_temperature_by_mcmillans_formula_K": 0.65, "superconducting_temperature_by_allen_and_dynes_formula_K": 0.66, "superconducting_gap_meV": 0.084, "london_penetration_depth_nm": 47, "coherence_length_nm": 1300, "sommerfeld_coefficient_with_phonon_enhancement_mJ_per_K2_per_mol_of_formula_units": 13, "states_of_both_spins_at_fermi_level_per_eV_per_atom": 0.33, "plasma_energy_eV": 5.1, "root_mean_square_fermi_speed_1e6_m_per_s": 0.73, "coupling_weighted_logarithmic_mean_phonon_energy_meV": 13, "coupling_weighted_root_mean_square_phonon_energy_meV": 16, "lambda_times_mean_square_phonon_energy_meV2": 120, "phonon_energy_below_which_half_of_lambda_lies_meV": 12, "highest_phonon_energy_meV": 32}, "ground_state": {"method": "r²SCAN", "program": "dft", "energy_above_hull_meV_per_atom": 21, "magnetic_order": "none"}, "notes_on_the_results": {"notes": ["The anisotropic transition temperature is from equations that let the gap vary over the Fermi surface, and follow the density of states away from the Fermi level. At a quarter of that temperature, the middle 90% of the states at the Fermi level have gaps of 0.064 to 0.141 meV, a spread of 79% of their mean. With a transition under 1 K, that spread is unsure, and isn't among the values.", "With an eighth of the points on the mesh for the Fermi surface, λ comes out within 1%, and the transition within 0.1 K. The full mesh's density of states is within 3% of the converged one. The phonons' own mesh wasn't refined. The phonons were calculated directly at none of the wavevectors that would double the primitive cell, so an instability there could be missed."]}, "run_times": {"this_property": ["r²SCAN single point, 2 runs (11 atoms): 8 s (50 k-points) and 16 s (432 k-points) on 4 vCPUs (AMD EPYC).", "r²SCAN relaxation (11 atoms, 196 k-points, 2 steps): 6 s on 16 vCPUs (AMD EPYC).", "r²SCAN DFPT electron–phonon coupling with its ground state, Boltzmann resistivity and Eliashberg equations (11 atoms, 243 k-points, 9-point q-mesh, 4,608-point fine k- and q-mesh): 7.4 min on 60 vCPUs (AMD EPYC).", "Together these used 7.4 vCPU-hours."]}}